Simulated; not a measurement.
{"molecule": "Nb(NMe2)2", "what": "The cross section and rate for the ionisation of bis(dimethylamido)niobium by electrons, with its polarisability, in the gas", "formula": "C4H12N2Nb", "ligands": {"NMe2": "dimethylamido"}, "about": "Each species is calculated as one molecule in vacuum, in its lowest form found. Molecules are chosen to fill series, and some have never been made.", "series": ["The ions of M(NMe2)2, in the gas", "The ions of NbX2, in the gas", "The ions of Nb(NMe2)ₙ, in the gas"], "method": {"structure": "The lowest form found of the neutral, a quartet, from starts that the learned potential OrbMol-v2 proposed. It was relaxed in ωB97X-D3(BJ), in PySCF.", "cross_section": "The binary-encounter-Bethe (BEB) model of Kim and Rudd (Phys. Rev. A 50, 3954), a formula with no fitted constant, on the binding and kinetic energies of Hartree–Fock orbitals from PySCF 2.15.1. Those are in def2-TZVP. The level with the largest share (84%) of the orbital that ωB97X-D3(BJ)'s ion lacks is moved to ωB97M-V's vertical ionisation energy, as is any that lies above that, and the others keep Hartree–Fock's energies, which are often too deep. The rates depend strongly on those levels, so they're rougher than the peak. It's the total over all the ions that a collision gives, but leaves out excitation followed by autoionisation. Orbitals of like energies are listed together. Atoms beyond Ne have that basis uncontracted, and SBKJC core potentials, after Huo and Kim (Chem. Phys. Lett. 319, 576). Ionisation from those cores is left out.", "on_G₀W₀'s_levels": "The same sum, on ωB97X-D3(BJ)'s orbitals in that basis, with their binding energies from PySCF's G₀W₀ (density-fitted, by analytic continuation), and with no level moved. Each estimates a band of the photoelectron spectrum, without spin–orbit coupling, though beyond about 20 eV a real band often breaks up into satellites. Levels that DFT puts deeper than 40 eV only keep DFT's energies, and are marked so. A level's make-up is Löwdin's, in the free atoms' orbitals. Each spin has levels of its own, which only roughly stand for the ion's multiplets.", "dipole_and_polarisability": "ωB97M-V without its VV10 term, in PySCF, with all electrons in x2c-TZVPPall and diffuse functions. The polarisability is the electronic part alone, from the dipole in small static fields."}, "checks_against_measurements": ["On 1 measured peak cross section of a transition metal's compound, BEB on Hartree–Fock's levels is off by 0.30 Å² (2.0%), but that is too few to judge. BEB on G₀W₀'s levels is off by 9.7%.", "The rates, and the cross sections away from the peak, aren't checked.", "On 23 measured first photoelectron bands of transition metals' compounds (mostly closed shells), G₀W₀ is off by a mean of 0.25 eV (2.6%) and at most 0.7 eV, which passes the limit of 5% that was set beforehand. Their deeper levels aren't checked.", "On 16 measured polarisabilities (of hydrides, halides, three metallocenes and OsO4), ωB97M-V is off by a mean of 0.31 Å³ (3.6%), which passes the limit of 6% that was set beforehand, as do its trends. It had no case like this one, so this counts as unchecked."], "vertical_ionisation_energy_eV": {"ωB97M-V": 6.0, "PBE0-D3(BJ)": 5.96, "r²SCAN-D4": 5.85, "B2GP-PLYP-D3(BJ)": 5.83, "CCSD(T)": 5.92}, "Hartree–Fock_orbitals_[binding_eV,kinetic_eV,electrons]": [[7.0, 24.6, 1], [7.5, 41.3, 1, "moved to the ionisation energy"], [8.3, 44.4, 1], [9.2, 40.8, 2], [9.4, 37.5, 1], [9.7, 40.1, 1], [12.2, 42.8, 4], [14.0, 33.3, 4], [14.6, 27.3, 4], [16.2, 33.7, 4], [16.6, 26.1, 4], [16.6, 28.6, 2], [17.3, 29.6, 2], [22.2, 40.0, 4], [25.8, 36.8, 4], [31.6, 47.4, 3], [32.1, 47.5, 1], [41.8, 46.3, 2], [44.0, 44.0, 1], [46.4, 44.5, 3], [72.2, 31.0, 1], [75.2, 30.5, 1], [306.1, 436.0, 8], [422.3, 601.9, 4]], "BEB_cross_section_Å²": {"8 eV": 0.551, "10 eV": 1.54, "12 eV": 2.81, "15 eV": 4.93, "20 eV": 9.27, "30 eV": 15.5, "50 eV": 20.5, "70 eV": 21.5, "100 eV": 20.8, "200 eV": 16.4, "500 eV": 9.62, "1000 eV": 5.83}, "its_peak": {"eV": 72, "Å²": 21.5}, "BEB_rate_coefficient_for_Maxwellian_electrons_m³_per_s": {"kT = 2 eV": {"value": 1.8e-15, "with_the_methods'_highest_and_lowest_ionisation_energies": [1.8e-15, 2e-15]}, "kT = 3 eV": {"value": 8.9e-15, "with_the_methods'_highest_and_lowest_ionisation_energies": [8.9e-15, 9.2e-15]}, "kT = 5 eV": {"value": 4e-14, "with_the_methods'_highest_and_lowest_ionisation_energies": [4e-14, 4.1e-14]}, "kT = 10 eV": {"value": 1.7e-13, "with_the_methods'_highest_and_lowest_ionisation_energies": [1.7e-13, 1.7e-13]}}, "on_G₀W₀'s_levels": {"G₀W₀_levels_[binding_eV,kinetic_eV,electrons,make-up]": [[6.0, 42.1, 1, "78% Nb 4d"], [6.3, 43.4, 1, "97% Nb 4d"], [6.4, 24.5, 1, "48% Nb 5s, 43% Nb 4d"], [8.2, 41.3, 2, "66% N 2p"], [8.7, 39.9, 2, "56% N 2p"], [10.9, 45.6, 2, "44% N 2p"], [11.2, 43.4, 2, "42% N 2p, 22% C 2p"], [13.1, 33.8, 4, "52% C 2p, 33% H 1s"], [13.8, 27.9, 4, "59% C 2p, 38% H 1s"], [15.1, 34.9, 4, "48% C 2p, 28% N 2p"], [15.4, 27.2, 6, "52% C 2p, 26% H 1s"], [15.9, 29.9, 2, "46% C 2p, 22% H 1s"], [19.8, 41.0, 4, "32% H 1s, 23% C 2p"], [22.8, 38.0, 4, "47% C 2s, 31% H 1s"], [27.0, 48.0, 4, "41% N 2s, 27% C 2s"], [37.5, 45.8, 2, "100% Nb 4p"], [38.7, 44.0, 1, "93% Nb 4p"], [40.6, 44.8, 3, "98% Nb 4p", "DFT's"], [64.2, 31.0, 1, "97% Nb 4s", "DFT's"], [65.6, 30.9, 1, "97% Nb 4s", "DFT's"], [280.1, 435.5, 8, "99% C 1s", "DFT's"], [391.4, 601.4, 4, "100% N 1s", "DFT's"]], "BEB_cross_section_Å²": {"8 eV": 1.03, "10 eV": 2.62, "12 eV": 4.3, "15 eV": 6.98, "20 eV": 12.2, "30 eV": 19.1, "50 eV": 24.3, "70 eV": 25.1, "100 eV": 24.0, "200 eV": 18.7, "500 eV": 10.8, "1000 eV": 6.54}, "its_peak": {"eV": 68, "Å²": 25.1}, "BEB_rate_coefficient_for_Maxwellian_electrons_m³_per_s": {"kT = 2 eV": 3e-15, "kT = 3 eV": 1.3e-14, "kT = 5 eV": 5.5e-14, "kT = 10 eV": 2.1e-13}, "agreement": "Its first level, at 5.99 eV, is within 1% of ωB97M-V's vertical ionisation energy. Its peak is 17% above that on Hartree–Fock's levels, and its rate at kT = 3 eV is 50% above theirs."}, "in_ωB97M-V": {"dipole_moment_D": 0.09, "mean_polarisability_Å³": 20.1}, "atoms_in_ωB97X-D3(BJ)_Å": "Nb 0.000 0.000 0.000; C 0.836 -3.095 -0.197; N 0.152 -1.882 -0.565; C -0.823 -2.031 -1.631; H 1.550 -2.889 0.616; H 0.132 -3.875 0.155; H 1.403 -3.518 -1.049; H -0.365 -2.360 -2.583; H -1.309 -1.049 -1.839; H -1.639 -2.733 -1.372; C 0.383 2.490 1.053; N 0.557 1.126 1.519; C 1.122 1.004 2.838; H -0.049 2.486 0.024; H 1.338 3.046 0.987; H -0.318 3.069 1.684; H 0.487 1.496 3.601; H 1.216 -0.059 3.108; H 2.129 1.462 2.898", "run_times": ["ωB97X-D3(BJ) relaxations of a neutral species, with its vibrations, and its single points in four functionals and with spin–orbit coupling, and its ions at that structure, its Hartree–Fock orbitals and its dipole in small fields, in PySCF (19 atoms): 2,899 s on 8 vCPUs (AMD EPYC).", "ωB97X-D3(BJ) single points of a neutral and its cation, with the neutral's Hartree–Fock orbitals and G0W0 levels, in PySCF (19 atoms): 232 s on 8 vCPUs (AMD EPYC)."]}